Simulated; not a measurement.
{"formula": "Zr2GeAs", "space_group": "R-3m", "property": "orbital make-up of the electronic states", "method": {"name": "r²SCAN, with Löwdin's projections of the states", "program": "our DFT code", "known_error": "In our tests on 61 crystals, our DFT code and VASP agreed within 0.05 eV on a centre and 1 point on a share nine times in ten, but another choice of orbitals often changes a share by 10 to 60% of itself, and typically moves a centre by 0.1 eV, or by 0.3 for an early metal's d and 0.7 for a metal's p."}, "notes": ["Our DFT code projects the states on free atoms' orbitals, made orthogonal by Löwdin's method, and our own script averages over energy, so counts and shares are approximate.", "A shell's centre is the mean energy of the middle 80% of its filled states, over all its element's atoms, and its marks are the means around their 10% and 90% points. Its count includes its share of the bonds, so a formally empty shell has one too.", "Energies are from the Fermi level, and states are counted down to −17 eV. A shell may have gaps between its marks, so its centre is a mean and needn't be a level. Weight in a distant band can pull a mark far out, and the centre too.", "Densities of states are of both spins, and are converged to about 5%, except beside narrow peaks and in dips. Those at the Fermi level are averaged over about 0.1 eV, so beside a steep edge they take in its tail.", "The rest of the states lies in shells that aren't named, such as most elements' outer s, or in no orbital, as between the atoms. Most metals' empty p shells aren't projected on, so their neighbours' counts and shares take in part of that weight."], "structure": {"cell": {"a": 3.864, "c": 18.96}, "sites": [["Zr", "6c", 0, 0, 0.2511], ["Ge", "3a", 0, 0, 0], ["As", "3b", 0, 0, 0.5]], "relaxed_in": "r²SCAN", "starting_structure": "a calculated one from the Alexandria database"}, "values": {"filled_shells": {"Zr 4d": {"electrons_per_atom": 3.0, "centre_eV": -3.02, "lower_mark_eV": null, "upper_mark_eV": -0.8}, "Ge 4s": {"electrons_per_atom": 1.4, "centre_eV": -9.09, "lower_mark_eV": -9.6, "upper_mark_eV": -7.5}, "Ge 4p": {"electrons_per_atom": 3.1, "centre_eV": -2.82, "lower_mark_eV": -4.7, "upper_mark_eV": -1.3}, "As 4s": {"electrons_per_atom": 1.5, "centre_eV": -11.88, "lower_mark_eV": -12.4, "upper_mark_eV": -10.5}, "As 4p": {"electrons_per_atom": 3.8, "centre_eV": -3.91, "lower_mark_eV": -5.2, "upper_mark_eV": -2.1}}, "states_at_the_fermi_level_per_eV_per_atom": 0.42, "mean_states_per_eV_per_atom_in_ranges_from_the_fermi_level": {"−1.5 to 0 eV": 0.26, "−0.3 to 0 eV": 0.38, "0 to 0.3 eV": 0.43, "0 to 1.5 eV": 0.63}, "shares_at_the_fermi_level_percent": {"Zr 4d": 77, "Ge 4p": 9, "As 4p": 9, "Ge 4s": 1, "the rest": 4}, "states_at_the_fermi_level_per_eV_per_atom_of_its_element": {"Zr 4d": 0.65, "Ge 4s": 0.01, "Ge 4p": 0.16, "As 4s": 0.008, "As 4p": 0.15}}, "ground_state": {"method": "r²SCAN", "program": "our DFT code", "energy_above_hull_meV_per_atom": 22, "magnetic_order": "none"}, "notes_on_the_results": {"notes": ["Part of Zr 4d lies far down, among the s bands, which pull its lower mark down to −7.4 eV, so that isn't given as a value.", "Within 1.5 eV of the Fermi level the density of states, per eV and atom and averaged over about 0.1 eV, is highest (0.97) at +1.40 eV. Within 1.5 eV of the Fermi level it is lowest (0.16) at −1.05 eV."]}, "run_times": {"this_property": ["Our DFT code, r²SCAN single point with density of states (4 atoms, 11×11×11 k-mesh, 20×20×20 k-mesh for the density of states): 13 s on 16 vCPUs (AMD EPYC)."]}}